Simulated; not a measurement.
{"formula": "BaRhZnIn", "space_group": "R3m", "property": "optical response and colour of a metal", "method": {"name": "r²SCAN", "program": "dft", "known_error": "In our tests on 21 metals, its reflectance near 633 nm missed the measured one by 4 percentage points in the median, but by 19 to 28 in copper, TiN and AuAl₂, and in an earlier test by 38 in VN."}, "notes": ["The spectrum is that of independent particles, without local fields or spin–orbit coupling. The free electrons' damping isn't calculated, but taken as 0.1 eV. The transitions between bands are smeared by 0.1 eV, and their lifetimes, which would smooth peaks and dips, are left out.", "A reflectance is a flat surface's at normal incidence, and the colour is that of its mirror reflection in daylight. They and ε are means over polarisations. The film is free-standing and has that mean ε, and the sunlight is AM1.5G. The sphere is far smaller than the wavelength, and a value for a range is a mean over photon energy.", "The lowest plasmon is taken as the first energy at which ε₁ rises through zero with an ε₂ under 2, or under 5 if that zero is sharp. The strongest peak of energy loss can lie far higher. Over 8 eV ε₁ often grazes zero, so the plasmon can be many eV wide, and another zero could have counted. Its energy hasn't been tested against measurement."], "structure": {"cell": {"a": 4.44, "c": 18.409}, "sites": [["Ba", "3a", 0, 0, 0], ["Rh", "3a", 0, 0, 0.2024], ["Zn", "3a", 0, 0, 0.5371], ["In", "3a", 0, 0, 0.8086]], "relaxed_in": "r²SCAN", "starting_structure": "a calculated one from the Alexandria database"}, "values": {"unscreened_plasma_energy_of_free_electrons_eV": 3.61, "least_unscreened_plasma_energy_over_polarisations_eV": 2.13, "polarisation_of_plasmon_and_onset": "across c", "lowest_plasmon_eV": 9.89, "interband_onset_eV": null, "reflectance_percent": {"450 nm": 56, "550 nm": 61, "633 nm": 66, "650 nm": 66}, "permittivity_at_633_nm": {"ε1": -12, "ε2": 14}, "interband_ε2": {"0.5 eV": 40, "0.75 eV": 67, "1 eV": 37, "1.25 eV": 28, "1.5 eV": 21, "2 eV": 13, "3 eV": 5.3, "5 eV": 4.6}, "plasmonic_quality_−ε1/ε2_at_633_nm": 0.8, "colour_CIELAB": {"L*": 82, "a*": 2, "b*": 5, "C*": 6}, "sunlight_absorbed_by_an_opaque_piece_percent": 38, "daylight_through_a_10_nm_film_percent": 37, "width_of_hyperbolic_range_eV": 0.0, "absorption_of_a_small_sphere_in_water_um2_per_um3": {"400 to 700 nm": 25, "700 to 1350 nm": 5.0}, "mean_interband_ε2_from_800_to_2500_nm": 41}, "ground_state": {"method": "r²SCAN", "program": "dft", "energy_above_hull_meV_per_atom": 88, "magnetic_order": "none"}, "notes_on_the_results": {"notes": ["The free electrons' plasma energy is 3.61 eV (4.2 across c and 2.1 along c). The plasmon is given for light polarised across c, where the crystal conducts best. That polarisation's ε₁ first rises through zero at 0.44 eV, but with an ε₂ of 55 that is too damped to count as a plasmon. The lowest zero that is sharp, or has little loss, is the plasmon at 9.89 eV.", "Up to 8 eV, the mean ε₂ of the transitions between bands has local peaks of 70 at 0.7 eV and 5.0 at 5.7 eV. For light polarised across c, the ε₂ of the transitions between bands is already over 1 at 0.3 eV, the lowest energy that is looked at, so no onset is given. A clear window, in which it stays under 1 just above the plasmon, is looked for only where the plasmon lies under 5 eV.", "At 633 nm, by axis, ε is −16 + 16i across c and −2.3 + 12i along c. Depending on the polarisation, it reflects 74% across c and 49% along c, a contrast of 24 points by the unrounded values.", "Between 0.5 and 5 eV, a small sphere of it in water absorbs with its most prominent peak at 3.58 eV, where its cross-section for each volume is 92 μm² per μm³ and ε is −2.7 + 3.1i for the polarisation that absorbs most. The sphere's plasmon needs ε₁ near −3.5 and a small ε₂.", "From 2.81 eV to 5.45 eV, ε₁ is negative for one polarisation and positive for another, and that is the widest of several such stretches. But to count as hyperbolic it has to be larger in size than ε₂ in both, and no such range is 0.05 eV wide. Within that stretch it comes nearest at 4.01 eV, where ε is −1.3 + 3.4i across c and 1.7 + 4.3i along c."]}, "run_times": {"this_property": ["r²SCAN single point with independent-particle optics (4 atoms, 675 k-points, 67 bands, k·p interpolation between the k-points): 64 s on 4 vCPUs (Intel Xeon)."]}}